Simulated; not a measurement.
{"formula": "Y3Cu2In4", "space_group": "C2/m", "property": "electric field gradients and quadrupole couplings", "method": {"name": "r²SCAN", "program": "dft", "known_error": "In our tests on 74 crystals, 83 quadrupole couplings of various elements lay typically 10% from the measured ones, and within 25% four times in five, though small ones can be far off."}, "notes": ["The gradients are for atoms at rest. Vzz is the tensor's principal value of largest size. A coupling is the size of eQVzz/h, for the isotope's tabulated quadrupole moment Q (Stone, IAEA, INDC(NDS)-0833, 2021). A site's number counts its element's sites in the structure's order.", "Spin–orbit coupling is left out, which can move the gradients at and beside In. In our tests it moved some heavy elements' by next to nothing, and Bi's in Bi₂Se₃ by over half."], "structure": {"cell": {"a": 10.922, "b": 4.632, "c": 8.915, "beta": 113.65}, "sites": [["Y", "2a", 0, 0, 0], ["Y", "4i", 0.3272, 0, 0.3526], ["Cu", "4i", 0.3993, 0, 0.7261], ["In", "4i", 0.0371, 0, 0.3628], ["In", "4i", 0.2691, 0, 0.9168]], "relaxed_in": "r²SCAN", "starting_structure": "a calculated one from the Alexandria database"}, "values": {"sites": {"Y1": {"Vzz_1e21_V_per_m2": -3.86, "asymmetry": 0.19}, "Y2": {"Vzz_1e21_V_per_m2": -4.0, "asymmetry": 0.37}, "Cu": {"Vzz_1e21_V_per_m2": 4.7, "asymmetry": 0.22, "Vzz_axis": "at 88° to its shortest bond (to In)", "isotope": "63Cu", "quadrupole_coupling_size_MHz": 25.0, "highest_NQR_line_MHz": 12.6}, "In1": {"Vzz_1e21_V_per_m2": 10.9, "asymmetry": 0.79, "isotope": "115In", "quadrupole_coupling_size_MHz": 203, "highest_NQR_line_MHz": 32.1}, "In2": {"Vzz_1e21_V_per_m2": 9.66, "asymmetry": 0.56, "isotope": "115In", "quadrupole_coupling_size_MHz": 180, "highest_NQR_line_MHz": 29.3}}}, "ground_state": {"method": "r²SCAN", "program": "dft", "energy_above_hull_meV_per_atom": 32, "magnetic_order": "none"}, "notes_on_the_results": {"notes": ["By Löwdin's projections, Cu's d orbitals hold 9.73 electrons, and dxy + dx²−y² − (dxz + dyz)/2 − dz² is −0.04, with z along the axis of Vzz. These counts move charge from anions to cations, so they compare only between sites with like neighbours, and to about 0.03 electron. A positive imbalance makes Vzz more positive, but uneven p orbitals, which aren't counted, often outweigh it.", "At Y1, Y2, In1 and In2, a coarser mesh of k-points may change the gradient by up to a quarter, or by 0.04 × 10²¹ V/m² where it is small."]}, "run_times": {"this_property": ["r²SCAN single point with electric field gradients, 2 runs (9 atoms): 24 s (980 k-points) and 35 s (1,920 k-points) on 16 vCPUs (AMD EPYC).", "r²SCAN single point (9 atoms, 480 k-points): 14 s on 16 vCPUs (AMD EPYC).", "Together these used 19 vCPU-minutes."]}}